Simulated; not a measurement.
{"formula": "Rb4TlF5", "space_group": "I4", "property": "refractive index and optical absorption", "method": {"name": "r²SCAN by independent particles, moved to HSE06's gap, without excitons, local fields, phonons or spin–orbit coupling", "program": "dft", "known_error": "In our tests on 54 crystals with direct gaps over 1.2 eV, it missed the refractive index measured below the gap by 3% on average, while Abbe numbers were about a quarter too high, and absorption near the edge was often only half the measured."}, "notes": ["The onsets share the error of HSE06's gap. In our tests on ten halides of Tl or Pb, HSE06 without spin–orbit coupling missed the measured gap by 0.3 eV on average, either way.", "In our tests on five halides of Tl or Pb, HSE06's gap with the coupling was 0.4 to 1.0 eV narrower than the measured one.", "Coordinates of k are in the reciprocal axes of the conventional cell.", "The remaining notes are on the crystal's structure and ground state.", "Without spin–orbit coupling, the gap in r²SCAN of a halide of Tl or Pb is typically about 10% too narrow.", "With spin–orbit coupling a gap in r²SCAN is usually too narrow, so it needn't be nearer the real one than the gap without."], "caution": "Some of these results are doubtful; see the notes after them.", "structure": {"cell": {"a": 8.848, "c": 5.681}, "sites": [["Rb", "8c", 0.1006, 0.2983, 0], ["Tl", "2a", 0, 0, 0.5158], ["F", "2a", 0, 0, 0.0904], ["F", "8c", 0.0983, 0.2992, 0.497]], "relaxed_in": "r²SCAN", "starting_structure": "a calculated one from the Open Quantum Materials Database"}, "values": {"refractive_index_at_long_wavelengths": 1.56, "electronic_permittivity": 2.44, "refractive_index_at_589_nm": 1.58, "birefringence_at_long_wavelengths": 0.005, "birefringence_at_589_nm": 0.006, "abbe_number": 41, "onset_of_direct_absorption_at_1_per_μm_eV": 5.91, "onset_above_band_gap_eV": 0.14, "onset_of_direct_absorption_at_10_per_μm_eV": 5.91, "direct_absorption_at_589_nm_per_μm": 0, "efficiency_of_an_ideal_solar_cell_0.5_μm_thick_by_direct_absorption_percent": 0.0}, "ground_state": {"method": "r²SCAN", "program": "dft", "energy_above_hull_meV_per_atom": 6, "magnetic_order": "none"}, "notes_on_the_results": {"notes": ["Every transition is moved up by 0.76 eV, which makes the least direct gap 5.91 eV, as in HSE06. The band gap in HSE06 is 5.76 eV, and without phonons nothing is absorbed between the two.", "The transition across r²SCAN's least direct gap, at the zone-boundary point k = (0.5, 0, 0.5), is allowed: its Kane energy 2|p|²/m is 2.91 eV, as a mean over polarisations (0.59 across c and 7.5 along c).", "Up to 13 eV, the mean ε₂, smoothed by 0.1 eV, has peaks of 3.3 at 6.5 eV, 2.0 at 8.2 eV, 1.9 at 10.8 eV and 1.1 at 12.0 eV.", "Spin–orbit coupling, which is left out, narrows the least direct gap by 0.42 eV, and may move the onsets by as much."]}, "run_times": {"this_property": ["HSE06 single point with band energies (10 atoms, 45 k-points, bands at 4 k-points): 14 s on 16 vCPUs (Intel Xeon).", "r²SCAN single point with independent-particle optics (10 atoms, 96 k-points, 48-point k-mesh for the optics, 85 bands, k·p interpolation between the k-points): 37 s on 4 vCPUs (Intel Xeon).", "r²SCAN single point with independent-particle optics (10 atoms, 96 k-points, 1 k-point for the optics, 25 empty bands): 17 s on 4 vCPUs (Intel Xeon).", "Together these used 7.3 vCPU-minutes."]}}